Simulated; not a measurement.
{"formula": "PdTcO5", "space_group": "P1", "property": "effective masses", "method": {"name": "r²SCAN+rVV10 without spin–orbit coupling or phonons, as the bare bands' conductivity masses, averaged over each edge's carriers at 300 K", "program": "The DFT code and BoltzTraP2 26.3.1", "known_error": "We have no test on magnets, whose masses depend strongly on the functional."}, "notes": ["A carrier's mass is the harmonic mean over directions.", "The distance to the next band is the least at one k-point, among the states within 0.1 eV of the edge.", "A density-of-states mass is that of one band with both spins which would hold as many carriers.", "The moments are held in their order, which a real crystal may have lost at 300 K. Another order, even of nearly the same energy, can halve or double a heavy mass.", "Values are capped at 50 mₑ. A heavier mass is only rough, and the interpolation's noise can make it far too light.", "Coordinates of k are in the reciprocal axes of the conventional cell.", "The remaining notes are on the crystal's structure and ground state.", "Where the moments lie on non-metals, the gap in r²SCAN+rVV10 can be far narrower than a hybrid functional's.", "r²SCAN+rVV10 can choose the wrong magnetic order, or give one to a crystal that really has none."], "caution": "Some of these results are doubtful; see the notes after them.", "values": {"electron_mass_mₑ": 1.8, "electron_masses_by_direction_mₑ": {"along b": 0.62, "at 15° from the normal to the bc plane": "over 50", "at 4° from the normal to the ab plane": "over 50"}, "electron_mass_within_layers_mₑ": 1.2, "electron_density_of_states_mass_mₑ": 6.1, "effective_density_of_conduction_states_at_300_K_per_cm3": 3.8e+20, "conduction_bottom_at": "zone-boundary point k = (0.5, 0.5, 0)", "distance_to_the_next_conduction_band_of_its_spin_eV": 0.91, "distance_to_the_conduction_bottom_of_the_other_spin_eV": 0.03, "hole_mass_mₑ": 2.9, "hole_masses_by_direction_mₑ": {"at 2° from b": 1.2, "at 2° from the normal to the ab plane": 9.2, "at 19° from the normal to the bc plane": 15}, "hole_mass_within_layers_mₑ": 2.2, "hole_density_of_states_mass_mₑ": 7.7, "effective_density_of_valence_states_at_300_K_per_cm3": 5.3e+20, "valence_top_at": "near k = (0.21, 0.31, 0.49)", "distance_to_the_next_valence_band_of_its_spin_eV": 0.09, "distance_to_the_valence_top_of_the_other_spin_eV": 0.0}, "structure": {"cell": {"a": 6.484, "b": 6.537, "c": 6.728, "alpha": 80.78, "beta": 69.31, "gamma": 58.6}, "sites": [["Pd", "1a", 0, 0, 0], ["Pd", "1a", 0.0072, 0.4988, 0.9884], ["Tc", "1a", 0.3881, 0.795, 0.3136], ["Tc", "1a", 0.6299, 0.1897, 0.6703], ["O", "1a", 0.1758, 0.6643, 0.9745], ["O", "1a", 0.2576, 0.978, 0.1193], ["O", "1a", 0.2378, 0.9519, 0.5469], ["O", "1a", 0.3054, 0.282, 0.7466], ["O", "1a", 0.3574, 0.5506, 0.3422], ["O", "1a", 0.6768, 0.4255, 0.6204], ["O", "1a", 0.7097, 0.7149, 0.2309], ["O", "1a", 0.7836, 0.0119, 0.4488], ["O", "1a", 0.7434, 0.0242, 0.878], ["O", "1a", 0.8397, 0.3337, 0.9931]], "relaxed_in": "r²SCAN+rVV10", "starting_structure": "a calculated one from the Alexandria database"}, "ground_state": {"method": "r²SCAN+rVV10", "program": "dft", "energy_above_hull_meV_per_atom": 104, "magnetic_order": "ferrimagnetic"}, "notes_on_the_results": {"notes": ["Electrons, whose edge lies at the zone-boundary point k = (0.5, 0.5, 0): 0.62 mₑ along b, 60 at 15° from the normal to the bc plane and 370 at 4° from the normal to the ab plane, with a harmonic mean of 1.84. Within the layers the mass runs from 0.62 mₑ along b to 60 at 19° from the normal to the bc plane, with a harmonic mean of 1.23, or 1.22 with the heavier counted as 50. Their density-of-states mass, that of one band with both spins which would hold as many carriers as all their valleys do, is 6.14 mₑ. At the edge's own wavevector, the next band of its spin lies 1.41 eV higher. Among the states within 0.1 eV of the edge, that vertical distance falls to about 0.91 eV. The other spin's edge lies about 0.03 eV higher.", "The gap of these bands, 0.65 eV, is well under HSE06's, 2.27, so their edges may be other states than the real ones, or have other shapes.", "The remaining notes are on the crystal's structure and ground state.", "Its opposed O moments are equal, as in an antiferromagnet, and it counts as ferrimagnetic only because no symmetry relates their sites."]}, "run_times": {"this_property": ["r²SCAN+rVV10 single point with band energies, 6 runs (14 atoms, 180 k-points, spin-polarised): from 18 s (bands at 2 k-points) to 63 s (bands at 320 k-points) on 16 vCPUs (AMD EPYC), summing to 3.7 min.", "BoltzTraP2, band interpolation and Boltzmann transport (14 atoms, 10 bands, 652 irreducible k-points): 12 s on 4 vCPUs (AMD EPYC).", "Together these used 60 vCPU-minutes."]}}